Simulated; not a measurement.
{"formula": "Cu2HfSe3", "space_group": "C2/m", "property": "self-trapping of a carrier as a small polaron", "of": {"carrier": "hole"}, "method": {"name": "r²SCAN supercell at one k-point, searched from several distortions in PBEsol, with the carrier's self-interaction avoided by taking its energy from an orbital of the distorted, neutral cell and its forces from a run with a twentieth of it", "program": "VASP 6.6.1, with our DFT code for the permittivities", "known_error": "In 34 cases in oxides and halides, of which only three were free holes, it agreed with measurement on whether a carrier traps itself."}, "notes": ["A starting distortion around a single atom was calculated for Cu and Se, and for no other element. A lower state may have been missed, since the starting structures covered two of the three sites of Se.", "Only a few of the crystal's bonds and sites were distorted, so a trap elsewhere isn't ruled out.", "The values leave out spin–orbit coupling.", "The remaining notes are on the crystal's structure and ground state.", "r²SCAN puts Cu's and Ag's filled d levels too high, so such a compound's gap is typically 0.6 to 1.1 eV too narrow, and can close."], "values": {"trapping_energy_eV": 0.0}, "structure": {"cell": {"a": 19.151, "b": 3.855, "c": 6.842, "beta": 96.83}, "sites": [["Cu", "4i", 0.045, 0, 0.1596], ["Cu", "4i", 0.2906, 0, 0.5587], ["Hf", "4i", 0.3524, 0, 0.9525], ["Se", "4i", 0.0848, 0, 0.8328], ["Se", "4i", 0.2459, 0, 0.2153], ["Se", "4i", 0.4161, 0, 0.6451]], "relaxed_in": "r²SCAN", "starting_structure": "a calculated one, made by putting other elements into a structure from the Materials Project or the Crystallography Open Database and relaxing it with the learned potential PET-OMat"}, "ground_state": {"method": "r²SCAN", "program": "our DFT code", "energy_above_hull_meV_per_atom": 0, "magnetic_order": "none"}, "notes_on_the_results": {"notes": ["The supercell has 48 atoms, and its images lie 10.3 Å apart. In that cell, at one mean-value k-point, away from Γ, VASP relaxed eight starting distortions with PBEsol, in which none bound the hole, and then the likeliest of them with r²SCAN. In r²SCAN, at that k-point, the undistorted cell's highest filled orbital is 47% on Se, 46% on Cu and 6% on Hf, counting only what lies within spheres about the atoms.", "No self-trapped hole was found. From the likeliest starting structure it spread too far to count as localised in both functionals, even when the forces that it exerts on the atoms were artificially increased. So the trapping energy is given as 0. A large polaron, wider than the cell, isn't ruled out."]}, "run_times": {"this_property": ["Our DFT code, r²SCAN single point (12 atoms, 36 k-points): 31 s on 4 vCPUs (Intel Xeon).", "Our DFT code, r²SCAN DFPT Γ-point phonons, permittivity and Born charges with their ground state (12 atoms, 135 k-points, 600-point k-mesh for the density and further k-points of its own for the field's response): 11 min on 16 vCPUs (Intel Xeon).", "pydefect, finite-size charge corrections: 2 s on 4 vCPUs (AMD EPYC)."]}}